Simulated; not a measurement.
{"formula": "MnNi5Ge", "space_group": "P4/mmm", "property": "relaxed structure and formation energy", "method": {"name": "r²SCAN", "program": "dft", "known_error": "On magnetic metals in our tests, it missed measured formation enthalpies by 0.08 eV per atom and volumes by 2% on average. Its competing phases and elements may have used any of our builds. Put on one zero, their energies agreed within 0.13 meV per atom in nine of ten, but about one magnetic run in fifty ended in another state."}, "notes": ["A learned potential took the relaxation's first steps, and DFT finished it. No distortion of lower symmetry was looked for, except any that an order of spins or orbitals brings, so the crystal may be unstable against one.", "The hull is built from a list of measured and predicted phases of these elements, in the same method. Most of those were relaxed by a learned potential and then loosely by DFT, which in a few left the potential's cell as it was.", "In our tests the cohesive energies of 22 transition metals missed by 0.4 eV per atom on average, and a compound carries its elements' errors in proportion.", "The states at the Fermi level are averaged over about 0.1 eV.", "A label such as Ni1 counts that element's sites, in the structure's order.", "The formation energy is relative to antiferromagnetic δ-Mn (lower in r²SCAN than its usual form), ferromagnetic fcc Ni and diamond Ge.", "Our list of phases has no other structure of this formula, so none was compared.", "r²SCAN can give a metal moments that are too large, or that the real one lacks, and can choose the wrong order."], "structure": {"cell": {"a": 3.576, "c": 6.576}, "sites": [["Mn", "1a", 0, 0, 0], ["Ni", "1c", 0.5, 0.5, 0], ["Ni", "4i", 0, 0.5, 0.2685], ["Ge", "1d", 0.5, 0.5, 0.5]], "relaxed_in": "r²SCAN", "before_relaxation": {"source": "a calculated one from the Alexandria database", "space_group": "P4/mmm", "cell": {"a": 3.598, "c": 6.624}, "sites": [["Mn", "1a", 0, 0, 0], ["Ni", "1c", 0.5, 0.5, 0], ["Ni", "4i", 0, 0.5, 0.267], ["Ge", "1d", 0.5, 0.5, 0.5]]}}, "values": {"formation_energy_eV_per_atom": -0.124, "energy_above_hull_meV_per_atom": 115, "cohesive_energy_eV_per_atom": 4.46, "band_gap_eV": 0.0, "states_at_fermi_level_per_eV_per_atom": 0.69, "unenhanced_sommerfeld_coefficient_mJ_per_K2_per_mol_of_atoms": 1.63, "density_g_per_cm3": 8.31, "volume_Å3_per_atom": 12.01, "magnetic_order": "ferromagnetic", "kind_of_order_is_decided_in_this_method": true, "net_moment_μB_per_formula_unit": 5.13, "dimensions_of_bonding": 3, "is_polar": false, "nearest_neighbours_Å": {"Ni–Ge": 2.35, "Mn–Ni": 2.51, "Ni–Ni": 2.51}, "neighbours": {"Mn": "12 Ni (8 at 2.51 and 4 at 2.53 Å) [cuboctahedron]", "Ni1": "8 Ni at 2.51 Å and 4 Mn at 2.53 Å [cuboctahedron]", "Ni2": "2 Ge at 2.35 Å, 2 Mn at 2.51 Å and 7 Ni (2 at 2.51, 4 at 2.53 and 1 at 3.04 Å)", "Ge": "8 Ni at 2.35 Å [cube]"}, "shortest_distances_of_other_pairs_Å": {"Mn–Mn": 3.58, "Ge–Ge": 3.58}, "lowest_mixture_of_other_formulas": [{"formula": "Ni3Ge", "space_group": "Pm-3m", "share_of_atoms": 0.429, "formation_energy_eV_per_atom": -0.244, "structure_is_from": "the Materials Project"}, {"formula": "MnNi3", "space_group": "Pm-3m", "share_of_atoms": 0.286, "formation_energy_eV_per_atom": -0.203, "structure_is_from": "the Materials Project"}, {"formula": "Mn2Ni5Ge", "space_group": "Pbam", "share_of_atoms": 0.286, "formation_energy_eV_per_atom": -0.269, "structure_is_from": "Alexandria"}], "energy_above_that_mixture_meV_per_atom": 115}, "run_times": {"relaxation_and_ground_state": ["The learned potential PET-OMat, first guess at the structure, which DFT may not use (7 atoms): 11 s on 4 vCPUs (AMD EPYC).", "r²SCAN single point, 9 runs (spin-polarised): from 8 s (7 atoms, 100 k-points) to 42 s (14 atoms, 256 k-points, light settings) on 4 vCPUs (Intel Xeon), summing to 3.6 min.", "r²SCAN single point, 5 runs (spin-polarised): from 7 s (14 atoms, 256 k-points, light settings) to 23 s (28 atoms, 256 k-points) on 16 vCPUs, summing to 70 s.", "r²SCAN relaxation, 4 runs (spin-polarised): from 15 s (7 atoms, 432 k-points, 6 steps) to 31 s (28 atoms, 128 k-points, 4 steps) on 16 vCPUs (Intel Xeon), summing to 88 s.", "r²SCAN single point with band energies (7 atoms, 1,024 k-points, bands at 233 k-points, spin-polarised): 20 s on 16 vCPUs (Intel Xeon).", "Together these used 63 vCPU-minutes."]}}